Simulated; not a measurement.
{"formula": "CsCr3O8", "space_group": "Pnma", "property": "Bader charges", "method": {"name": "r²SCAN+U (U = 1 eV on Cr), with Bader's analysis of the density", "program": "our DFT code", "known_error": "In our tests on over 100 crystals, our DFT code's and VASP's mean charges of an element differed by 0.01 e in the median, and by about 0.3 e at most, in perchlorates, where our DFT code's match a calculation with all the electrons."}, "notes": ["Sites are numbered by element in the order of the structure's list, and are given only where an element's atoms differ by 0.05 e or more.", "A Bader charge is not an oxidation state: in a salt it's usually smaller, and in an alloy it also counts how the atoms share the space.", "Our own script averages the atoms' charges, and gives any maximum of the density on a bond between two like atoms of a non-metal or metalloid to those atoms.", "The remaining notes are on the crystal's structure and ground state.", "A real form can lie above another if it is made at high pressure or temperature. DFT can also misrank two forms, as r²SCAN puts rutile above anatase, and hcp Co above bcc.", "In our tests on oxides, the gap in r²SCAN with a U missed measured ones by 0.5 eV on average, and was about as often too wide as too narrow.", "r²SCAN+U can choose the wrong magnetic order, or give one to a crystal that really has none."], "values": {"mean_charges_e": {"Cs": 0.93, "Cr": 2.14, "O": -0.92}, "charges_of_unlike_sites_e": {"Cr1": 2.21, "Cr2": 2.21, "Cr3": 2.0, "O1": -0.91, "O2": -0.78, "O3": -0.8, "O4": -0.97, "O5": -0.96, "O6": -0.98}, "mean_basin_volumes_Å3": {"Cs": 35.5, "Cr": 7.3, "O": 16.0}}, "structure": {"cell": {"a": 16.205, "b": 5.493, "c": 8.339}, "sites": [["Cs", "4c", 0.22, 0.25, 0.0115], ["Cr", "4c", 0.1083, 0.25, 0.5447], ["Cr", "4c", 0.4193, 0.25, 0.634], ["Cr", "4c", 0.4554, 0.25, 0.2398], ["O", "4c", 0.0165, 0.25, 0.4621], ["O", "4c", 0.1795, 0.25, 0.4131], ["O", "4c", 0.3344, 0.25, 0.7308], ["O", "4c", 0.3934, 0.25, 0.4401], ["O", "8d", 0.0279, -0.0021, 0.1758], ["O", "8d", 0.1198, 0.0008, 0.6581]], "relaxed_in": "r²SCAN+U (U = 1 eV on Cr)", "starting_structure": "a measured one from the Crystallography Open Database"}, "ground_state": {"method": "r²SCAN+U", "program": "our DFT code", "energy_above_hull_meV_per_atom": 6, "magnetic_order": "antiferromagnetic"}, "notes_on_the_results": {"notes": ["The remaining notes are on the crystal's structure and ground state.", "The crystal lies 6 meV per atom above another structure of this formula, one built by analogy with a form of RbCr₃O₈, in space group C2/m."]}, "run_times": {"this_property": ["Our DFT code, r²SCAN+U single point with Bader charges (96 atoms, 32 k-points, spin-polarised): 13 min on 16 vCPUs (AMD EPYC)."]}}